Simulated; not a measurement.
{"formula": "C13H16N2O3", "space_group": "P-1", "property": "effective masses", "method": {"name": "r²SCAN+rVV10 without spin–orbit coupling or phonons, as the bare bands' conductivity masses, averaged over each edge's carriers at 300 K", "program": "The DFT code and BoltzTraP2 26.3.1"}, "notes": ["A carrier's mass is the harmonic mean over directions.", "The distance to the next band is the least at one k-point, among the states within 0.1 eV of the edge.", "A density-of-states mass gives the effective density of states at 300 K, and can lie under the conductivity mass where a band isn't parabolic.", "Values are capped at 50 mₑ. A heavier mass is only rough, and the interpolation's noise can make it far too light.", "Coordinates of k are in the reciprocal axes of the conventional cell.", "The remaining notes are on the crystal's structure and ground state.", "In a crystal of molecules, the gap in r²SCAN+rVV10 was typically 35 to 45% narrower than by G₀W₀ in our tests."], "values": {"electron_mass_mₑ": 15, "electron_masses_by_direction_mₑ": {"at 5° from c": 7.7, "at 18° from [110]": 17, "at 10° from [1−10]": "over 50"}, "electron_density_of_states_mass_mₑ": 14, "effective_density_of_conduction_states_at_300_K_per_cm3": 1.3e+21, "conduction_bottom_at": "zone-boundary point k = (0, 0.5, −0.5)", "distance_to_the_next_conduction_band_eV": 0.04, "hole_mass_mₑ": 5.9, "hole_masses_by_direction_mₑ": {"at 12° from the normal to the ac plane": 3.3, "at 4° from a": 5.3, "at 3° from the normal to the ab plane": "over 50"}, "hole_density_of_states_mass_mₑ": 5.3, "effective_density_of_valence_states_at_300_K_per_cm3": 3.1e+20, "valence_top_at": "zone-boundary point k = (0.5, −0.5, 0)", "distance_to_the_next_valence_band_eV": 0.18}, "structure": {"cell": {"a": 7.74, "b": 7.782, "c": 11.167, "alpha": 95.42, "beta": 107.03, "gamma": 113.66}, "sites": [["C", "2i", 0.0302, 0.1979, 0.4137], ["C", "2i", 0.0297, 0.0435, 0.3416], ["C", "2i", 0.1273, 0.6892, 0.2898], ["C", "2i", 0.1578, 0.0968, 0.7678], ["C", "2i", 0.1352, 0.5482, 0.2091], ["C", "2i", 0.178, 0.0186, 0.8893], ["C", "2i", 0.2094, 0.3408, 0.5156], ["C", "2i", 0.2186, 0.8812, 0.2841], ["C", "2i", 0.2346, 0.5972, 0.1219], ["C", "2i", 0.3211, 0.9333, 0.1998], ["C", "2i", 0.3283, 0.7916, 0.119], ["C", "2i", 0.3802, 0.1609, 0.4615], ["C", "2i", 0.3839, 0.311, 0.5378], ["H", "2i", 0.0415, 0.9805, 0.9128], ["H", "2i", 0.0466, 0.6487, 0.3552], ["H", "2i", 0.0624, 0.3984, 0.2133], ["H", "2i", 0.123, 0.6598, 0.5745], ["H", "2i", 0.1593, 0.2374, 0.7862], ["H", "2i", 0.1271, 0.3252, 0.0176], ["H", "2i", 0.2, 0.8895, 0.8743], ["H", "2i", 0.2872, 0.1171, 0.7399], ["H", "2i", 0.3068, 0.1251, 0.9722], ["H", "2i", 0.2789, 0.4974, 0.9641], ["H", "2i", 0.3416, 0.5679, 0.7503], ["H", "2i", 0.3954, 0.0837, 0.1967], ["H", "2i", 0.4052, 0.8303, 0.0516], ["H", "2i", 0.5136, 0.1407, 0.4714], ["H", "2i", 0.5244, 0.412, 0.614], ["H", "2i", 0.4816, 0.4198, 0.1302], ["O", "2i", 0.1448, 0.7889, 0.6147], ["O", "2i", 0.2068, 0.4836, 0.5801], ["O", "2i", 0.4027, 0.6093, 0.8449], ["N", "2i", 0.2076, 0.0291, 0.3655], ["N", "2i", 0.248, 0.4569, 0.043]], "relaxed_in": "r²SCAN+rVV10", "starting_structure": "a measured one from the Crystallography Open Database"}, "ground_state": {"method": "r²SCAN+rVV10", "program": "dft", "energy_above_hull_meV_per_atom": 154, "magnetic_order": "none"}, "notes_on_the_results": {"notes": ["Electrons, whose edge lies at the zone-boundary point k = (0, 0.5, −0.5): 7.66 mₑ at 5° from c, 17.4 at 18° from [110] and 76 at 10° from [1−10], with a harmonic mean of 14.9. Their density-of-states mass, with all bands and valleys, is 14.2 mₑ. At the edge's own wavevector, the next band lies 0.18 eV higher. Among the states within 0.1 eV of the edge, that vertical distance falls to about 0.04 eV.", "Holes, whose edge lies at the zone-boundary point k = (0.5, −0.5, 0): 3.32 mₑ at 12° from the normal to the ac plane, 5.28 at 4° from a and 63 at 3° from the normal to the ab plane, with a harmonic mean of 5.92. Their density-of-states mass, with all bands and valleys, is 5.29 mₑ. At the edge's own wavevector, the next band lies 0.43 eV lower. Among the states within 0.1 eV of the edge, that vertical distance falls to about 0.18 eV.", "The remaining notes are on the crystal's structure and ground state.", "Its volume ends 8% smaller than in the measured structure from which it began. The calculation leaves out thermal and zero-point expansion."], "on_the_method": {"known_error": "We have no test on crystals of molecules or on bands as narrow as its electrons' and holes', whose masses depend strongly on the functional, and whose real carriers often hop as small polarons."}}, "run_times": {"this_property": ["r²SCAN+rVV10 single point with band energies, 5 runs (68 atoms, 18 k-points): from 8 s (bands at 1 k-point) to 47 s (bands at 320 k-points) on 16 vCPUs, summing to 2.4 min.", "BoltzTraP2, band interpolation and Boltzmann transport (68 atoms, 7 bands, 318 irreducible k-points): 3 s on 4 vCPUs (Intel Xeon).", "Together these used 39 vCPU-minutes."]}}